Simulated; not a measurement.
{"property": "capture of carriers at a defect's level", "host": "Hf₀.₅Zr₀.₅O₂ in hafnia's polar orthorhombic form, with Hf and Zr in alternate (001) planes", "formula": "HfZrO4", "space_group": "Pc", "defect": "N on a site of O next to a vacancy of O", "symbol": "N_O–v_O", "level": "(0/-1)", "lies_on": "site 1 of O's 4 kinds (1 Hf and 2 Zr at a mean 2.11 Å in the crystal) and site 4 of O's 4 kinds (2 Hf and 2 Zr at a mean 2.19 Å in the crystal)", "method": "Every value is calculated by DFT, and not measured, in our plane-wave PAW DFT code. Each is under its method's name: the screened hybrid HSE06; DD-r²SCAN, which is r²SCAN with a share of 1/ε∞ = 0.205 of unscreened exact exchange; the middle-range hybrid HISS; or plain r²SCAN, whose gap is too narrow. The cell has 144 sites, on r²SCAN's lattice, with one mean-value k-point and smooth cutoffs centred on 510 eV (HSE06 and HISS) and 540 eV (DD-r²SCAN and r²SCAN). Each charge's start came from a search of many sites, shapes and spins in r²SCAN and HSE06, on an earlier build. HSE06 relaxed those starts. To find two states that a downhill path joins, one charge's structure is then given the other charge and relaxed. Each method relaxed both states at those spins, and followed each along the line through the minima, with closed shells kept unpolarised. Lower electronic states were searched for at both minima's structures, and not at the other points. The points take a looser SCF tolerance than the default, which moved a test's energy by under 0.2 meV. Where the carrier leaves its orbital on the defect, the difference of the two curves is extended as a straight line. Levels have Kumagai and Oba's correction (Phys. Rev. B 89, 195205), and count from that method's own band edges. The ions beyond the cell are added, as a second vibration that a point charge displaces, to the relaxation energies, Huang–Rhys factors, light, barriers and cross-sections. Cross-sections follow Alkauskas, Yan and Van de Walle (Phys. Rev. B 90, 075202), on each method's anharmonic curves. All take HSE06's electron–phonon coupling with the bands within 26 meV of the edge, uncorrected for the cell's charge, and a point charge's Sommerfeld factor at HSE06's harmonic mean mass. That analysis is by our own code. There is no spin–orbit coupling, dispersion term, vibrational entropy or narrowing of the gap by vibrations.", "lab_check": {"result": "This kind missed most of the marks that were set before it was compared with measurements. Only its levels passed. The figures are HSE06's, mostly for Si, Ge and GaN, and no gate oxide or silicon nitride was checked.", "levels": "Passed in HSE06 and DD-r²SCAN, and missed in the other two. 55 of 57 were found, and missed by 0.13 eV on average (10% of the gap), and by up to 0.67. DD-r²SCAN's missed by 0.13, HISS's by 0.18 and r²SCAN's by 0.28. Differences within a host missed by 0.14 eV, which is 90% of their mean size, though those over 0.2 eV had the right sign in 93% of pairs. The only three in oxides (Ga₂O₃ and ZnO) were all about 0.4 eV too shallow (34 to 71% of their depth). HSE06's gaps of GaN and AlN are 8% too narrow, and the other hybrids' 5 to 16% too wide. Oxides' gaps may be further off.", "relaxation_energies": "Missed. 20 were too large by 0.17 eV on average (53% of the measured mean), as an offset and not a factor, and the other hybrids' were larger still. In GaN about 0.07 eV of that comes from how the measured ones are defined. Changes within a host were good to 28%, and those over 0.1 eV had the right sign in 96% of pairs. Ten phonon energies were 37% too low, largely as they leave out the ions beyond the cell.", "light": "Missed. All 16 energies were too low, by 0.45 eV on average (17%; DD-r²SCAN's missed by 12% and HISS's by 11%) and by up to 1.3 in ZnO, though changes over 0.2 eV within a host all had the right sign. Ten widths in GaN were within 11% on average, but their order was unreliable.", "cross_sections": "Missed badly. 30 of 44 got a value. The 16 that release under three times their relaxation energy were off by a median factor of 10, and by up to 10⁵. The other 14 were off by a median factor of about 6,000, and by up to 10¹⁰ or more, nearly all too low, as were all 7 at attractive centres.", "barriers": "Missed. The cross-sections' own had a value for only 11, which missed by 0.02 eV on average, or as much as their size. Of the 16 classical barriers on the curves, 8 were under 0.1 eV, and the rest were 0.12 to 2.3 eV. So a high barrier or a small cross-section here doesn't show that the real capture is slow."}, "known_error": "A random sample, of 69 levels of 25 defects, was repeated in HSE06 in a cell about twice as large, at one k-point. In gaps over 2 eV the levels moved by 0.3% of the gap on average, the relaxation energies by 1.5% of their mean and the barriers by 5% of theirs. In narrower gaps those were 1.3%, 7% and 27%, the last mostly in a few cases. Cross-sections typically moved under twofold, but at worst by over 10⁵ (in Ge). By the later, fuller set of those repeats, about one in nine distances between the minima, and one in seven Huang–Rhys factors, moved by 10% or more. Searching 26 crossings in all coordinates changed their barriers by about 20% of their mean, and lowered 5 by over 0.1 eV. In a small cell, VASP's HSE06 repeated 172 sums of the two relaxation energies to 0.3% of their mean in the wider gaps, and to 0.5% in the narrower. In one more it ended in another electronic state, and was 55% higher. A barrier that rests on an extended curve is rough. Searching 61 defects again, with three times the random moves, found a lower state at 7 of their 183 stable charges (4%).", "definitions": "Q is the mass-weighted distance along the straight line from the higher charge's minimum (x = 0) to the lower's (x = 1). A charge's relaxation energy is its energy at the other's structure above its own minimum. Its phonon energy is from the cell's curvature along Q about that minimum, and its Huang–Rhys factor counts the phonons in its relaxation. A barrier on the curves is the least classical energy at which the two states meet, with the carrier at its band's edge. Tunnelling or a crossing off the line can make a real activation energy far lower, and a repulsive centre's field adds to it. Marcus's is (released − λ)²/4λ, for the mean relaxation energy λ, where the two are within twofold. A capture is inverted if it releases more than the final charge's relaxation energy. Light's energies are vertical ones, between the level and that band's edge. They're given where they lie in the gap and both charges keep the carrier on the defect, and don't show that it glows. A width is at half height, for a Gaussian. It takes one vibration along the line for all those in the cell, and so is narrower than they would give wherever soft and stiff ones both take part. A cross-section is for direct capture by many phonons alone, into one final structure, and is the coefficient over √(3kT/m), with the density-of-states mass. It leaves out capture through excited or hydrogen-like states, other vibrations, Auger capture and light, so a real one can be far larger. The carrier is taken to be in its band, though many oxides trap holes by themselves. A host's atom between the sites, with an empty site beside it, has sometimes just swung aside by about 1 Å, with its bonds whole. A small v is a vacancy.", "notes_with_values_in_HSE06_unless_they_name_another_method": ["In this host HSE06 traps a hole with no defect, about 0.35 eV from its band's edge. So a defect binds one only by as much as its level is deeper than that.", "Some of these results are doubtful; see the notes after them."], "band_gap_eV": {"HSE06": 5.62, "DD-r²SCAN": 6.33, "HISS": 6.49, "r²SCAN": 4.47}, "level_above_valence_band_eV": {"HSE06": 4.4, "DD-r²SCAN": 4.83, "HISS": 5.07, "r²SCAN": 3.63}, "distance_between_the_minima_u½Å": {"HSE06": 2.42, "DD-r²SCAN": 2.39, "HISS": 2.45, "r²SCAN": 2.27}, "longest_move_of_an_atom_Å": {"HSE06": 0.13, "DD-r²SCAN": 0.12, "HISS": 0.13, "r²SCAN": 0.12}, "part_of_each_relaxation_energy_from_ions_beyond_the_cell_eV": 0.29, "states": [{"charge": 0, "net_spin_μB": 1, "structure_in_HSE06": "One N lies on a 4-fold site of O, with 2 Zr at 2.07 to 2.23 Å, 2 Hf at 2.13 to 2.15 Å and 3 O at 2.60 to 2.65 Å. A 3-fold site of O is empty, 2.35 Å from the N.", "relaxation_energy_eV": {"HSE06": 0.91, "DD-r²SCAN": 0.93, "HISS": 0.98, "r²SCAN": 0.83}, "phonon_energy_meV": {"HSE06": 30, "DD-r²SCAN": 31, "HISS": 31, "r²SCAN": 30}, "Huang_Rhys_factor": {"HSE06": 24.0, "DD-r²SCAN": 24.0, "HISS": 26.0, "r²SCAN": 22.0}}, {"charge": -1, "net_spin_μB": 0, "structure_in_HSE06": "One N lies on a 4-fold site of O, with 2 Zr at 2.07 to 2.20 Å, 2 Hf at 2.11 to 2.14 Å and 3 O at 2.60 to 2.68 Å. A 3-fold site of O is empty, 2.43 Å from the N.", "relaxation_energy_eV": {"HSE06": 0.85, "DD-r²SCAN": 0.87, "HISS": 0.92, "r²SCAN": 0.76}, "phonon_energy_meV": {"HSE06": 29, "DD-r²SCAN": 30, "HISS": 30, "r²SCAN": 29}, "Huang_Rhys_factor": {"HSE06": 23.0, "DD-r²SCAN": 23.0, "HISS": 25.0, "r²SCAN": 20.0}}], "electron_capture": {"reaction": "N_O–v_O(0) + e⁻ → N_O–v_O(-1)", "centre": "neutral", "energy_released_eV": {"HSE06": 1.22, "DD-r²SCAN": 1.5, "HISS": 1.42, "r²SCAN": 0.84}, "barrier_on_the_curves_eV": {"HSE06": 0.05, "HISS": 0.08, "r²SCAN": 0.0}, "Marcus's_barrier_eV": {"HSE06": 0.03, "DD-r²SCAN": 0.1, "HISS": 0.06, "r²SCAN": 0.0}, "emitted_light_eV": {"HSE06": 0.37, "DD-r²SCAN": 0.63, "HISS": 0.5, "r²SCAN": 0.07}, "its_width_at_0_K_eV": {"DD-r²SCAN": 0.47}, "absorbed_light_that_frees_the_carrier_eV": {"HSE06": 2.13, "DD-r²SCAN": 2.43, "HISS": 2.4, "r²SCAN": 1.66}, "direct_multiphonon_cross_section_at_300_K_cm²": {"HSE06": 2.5e-16, "DD-r²SCAN": 3.4e-17, "HISS": 1.2e-16, "r²SCAN": 6.3e-16}, "its_range_among_the_hybrids_in_decades": 0.9, "in_HSE06": {"coupling_eV_per_u½Å": 0.0061, "coupling_taken_at": "N_O–v_O(-1)", "Sommerfeld_factor_at_300_K": 1.0, "coefficient_at_300_K_cm³_per_s": 2.1e-09, "cross_section_cm²": {"150 K": 2.7e-16, "450 K": 2.4e-16}, "its_activation_energy_near_300_K_eV": 0.0}}, "hole_capture": {"reaction": "N_O–v_O(-1) + h⁺ → N_O–v_O(0)", "centre": "attractive", "energy_released_eV": {"HSE06": 4.4, "DD-r²SCAN": 4.83, "HISS": 5.07, "r²SCAN": 3.63}, "barrier_on_the_curves_eV": {"HSE06": "over 2.5", "DD-r²SCAN": "over 2.5", "HISS": "over 2.5"}, "Marcus's_barrier_eV": {"HSE06": "over 2.5", "DD-r²SCAN": "over 2.5", "HISS": "over 2.5", "r²SCAN": "over 2.5"}, "emitted_light_eV": {"HSE06": 3.49, "DD-r²SCAN": 3.9, "HISS": 4.09, "r²SCAN": 2.8}, "its_width_at_0_K_eV": {"HSE06": 0.49, "DD-r²SCAN": 0.49, "HISS": 0.5, "r²SCAN": 0.47}, "absorbed_light_that_frees_the_carrier_eV": {"HSE06": 5.25, "DD-r²SCAN": 5.7, "HISS": 6.0, "r²SCAN": 4.39}, "doubts_on_the_cross_section": "In HSE06 the capture releases over three times its relaxation energy, where one vibration gives far too little, and other routes usually take over. An attractive centre often captures much faster through its hydrogen-like states.", "direct_multiphonon_cross_section_at_300_K_cm²": {"HSE06": "under 1e-24", "DD-r²SCAN": "under 1e-24", "HISS": "under 1e-24", "r²SCAN": "under 1e-24"}, "in_HSE06": {"coupling_eV_per_u½Å": 0.0049, "coupling_taken_at": "N_O–v_O(0)", "Sommerfeld_factor_at_300_K": 9.0}}, "agreement_between_methods": {"the_level_lies": {"in the gap's upper half": "HSE06, DD-r²SCAN, HISS and r²SCAN"}, "the_lower_barrier_on_the_curves_is": {"the electron's": "HSE06, DD-r²SCAN, HISS and r²SCAN"}, "the_electron's_capture_is": {"inverted": "HSE06, DD-r²SCAN, HISS and r²SCAN"}, "the_hole's_capture_is": {"inverted": "HSE06, DD-r²SCAN, HISS and r²SCAN"}, "range_of_λ_among_the_hybrids_as_percent_of_its_mean": 8}, "atoms_in_HSE06": {"orbital_that_takes_the_carrier": "By Löwdin's projections at x = 0.5 and one k-point, which can make like atoms differ, it has 30% on Zr2 (mostly d), 21% on Hf1 (mostly d) and 19% on Zr1 (mostly d), and 3% on the half of the atoms that is furthest from the defect.", "bonds_and_near_distances_that_change_most_Å_from_0_to_-1": ["Zr2–Hf1 3.923 → 3.717", "Zr1–Zr2 3.934 → 3.736", "Zr1–Hf1 3.558 → 3.389", "Zr2–O10 2.163 → 2.297", "Hf1–O9 2.193 → 2.289", "Zr1–O8 2.077 → 2.147", "Zr1–O6 2.260 → 2.320", "Hf1–O2 2.081 → 2.137", "Hf2–N1 2.150 → 2.109"], "shortest_distances_between_a_vacancy's_neighbours_Å": ["Zr–Hf 3.56 → 3.39 (3.42 in the perfect crystal)", "Zr–Hf 3.92 → 3.72 (3.72 in the perfect crystal)", "Zr–Zr 3.93 → 3.74 (3.76 in the perfect crystal)"], "columns": "atom | place at x = 0, in Å from the defect's middle | move to x = 1, in Å | moments at x = 0 and 1, in μB | Bader charges likewise", "nearest_atoms": ["N1 | 0.35 1.09 -0.27 | 0.01 0.09 -0.01 | 0.04 0.00 | -1.81 -1.79", "Zr1 | 1.50 -0.05 1.03 | -0.09 -0.03 -0.03 | 0.16 0.00 | 2.56 2.42", "Hf1 | -0.87 -0.02 -1.63 | 0.03 -0.05 0.09 | 0.18 0.00 | 2.60 2.44", "Zr2 | -1.23 -2.88 1.03 | 0.06 0.10 -0.05 | 0.31 0.00 | 2.35 2.10", "Hf2 | 1.72 2.20 -1.50 | 0.00 0.00 -0.01 | 0.01 0.00 | 2.74 2.73", "Zr3 | -1.16 2.19 0.95 | 0.00 0.01 -0.01 | 0.01 0.00 | 2.70 2.69", "O1 | 0.20 1.27 2.32 | -0.01 0.00 0.00 | 0.00 0.00 | -1.39 -1.39", "O2 | 0.18 1.28 -2.88 | 0.00 -0.02 0.01 | 0.00 0.00 | -1.38 -1.39", "O3 | -2.88 -1.78 0.26 | -0.04 -0.01 0.00 | 0.03 0.00 | -1.39 -1.38", "O4 | -2.29 0.85 -0.31 | -0.01 0.01 0.01 | 0.01 0.00 | -1.39 -1.40", "O5 | 2.23 -1.77 0.23 | 0.04 -0.01 0.01 | 0.02 0.00 | -1.39 -1.39", "O6 | 3.08 0.92 -0.27 | -0.01 0.00 -0.02 | 0.00 0.00 | -1.38 -1.38", "O7 | 0.82 -1.15 2.75 | 0.03 0.02 0.07 | 0.03 0.00 | -1.40 -1.40", "O8 | 2.83 0.93 2.29 | -0.01 -0.02 -0.01 | 0.01 0.00 | -1.38 -1.39", "O9 | -2.45 0.91 -2.84 | -0.01 0.00 0.01 | 0.00 0.00 | -1.39 -1.39", "O10 | -2.46 -4.16 2.27 | -0.01 0.00 0.01 | 0.01 0.00 | -1.38 -1.38"]}, "curves_in_HSE06": {"columns": "x | Q in u½Å | the cell's energy in eV above its own minimum, of N_O–v_O(0) | of N_O–v_O(-1). Brackets mark a point that the curve leaves out, as one charge's electrons are changing their state there or before it, and a dash one that wasn't obtained.", "points": ["-2.04 | -4.93 | 2.360 | –", "-1.49 | -3.60 | 1.395 | (2.833)", "-0.97 | -2.36 | 0.601 | (2.009)", "-0.47 | -1.14 | 0.141 | 1.188", "0.00 | 0.00 | 0.000 | 0.566", "0.25 | 0.61 | 0.039 | 0.323", "0.50 | 1.21 | 0.157 | 0.145", "0.75 | 1.82 | 0.353 | 0.037", "1.00 | 2.42 | 0.626 | 0.000", "1.49 | 3.61 | 1.388 | 0.144", "2.00 | 4.83 | 2.484 | 0.607", "2.50 | 6.06 | 3.906 | 1.407", "3.03 | 7.33 | 5.715 | 2.608"]}, "host_crystal": {"primitive_cell_Å": ["0.0000 5.0511 0.0000", "-0.0077 0.0000 5.0781", "5.2654 0.0000 -0.0080"], "supercell_matrix": [[-2, 1, -1], [1, -2, -1], [-1, -2, 1]], "nearest_image_Å": 12.5, "means_over_directions_in_r²SCAN": {"optical_permittivity": 4.88, "static_permittivity": 23.6, "mean_longitudinal_optical_phonon_meV": 83}, "masses_of_one_band_and_valley_in_HSE06": {"electron": {"density_of_states": 1.8, "harmonic_mean": 1.8}, "hole": {"density_of_states": 2.5, "harmonic_mean": 1.7}}}, "notes_on_the_results": {"notes_with_values_in_HSE06_unless_they_name_another_method": ["This N_O–v_O(-1) lies 0.31 eV above the lowest that was found at that charge, which lies on site 3 of O's 4 kinds (2 Hf and 2 Zr at a mean 2.19 Å in the crystal) and site 4 of O's 4 kinds (2 Hf and 2 Zr at a mean 2.19 Å in the crystal). The level between the two charges' lowest states, which needs a change of site, is at 4.09 eV from the valence band's edge."]}, "run_times": ["HSE06 relaxation and search for lower electronic states in our DFT code, 4 runs (143 atoms): 31 to 38 s each on one H100.", "HSE06 in our DFT code: both charges' relaxations, the points of both curves, and the searches for lower electronic states (143 atoms): 217 s on one H100.", "HSE06 relaxation of the perfect supercell, and band edges in the primitive cell, in our DFT code (144 atoms): 24 s on one H200.", "HSE06 electron–phonon couplings with the band edges in our DFT code (143 atoms): 139 s on one H100.", "DD-r²SCAN in our DFT code: both charges' relaxations, the points of both curves, and the searches for lower electronic states (143 atoms): 270 s on one H100.", "DD-r²SCAN relaxation of the perfect supercell, and band edges in the primitive cell, in our DFT code (144 atoms): 24 s on one H200.", "HISS in our DFT code: both charges' relaxations, the points of both curves, and the searches for lower electronic states (143 atoms): 268 s on one H100.", "HISS relaxation of the perfect supercell, and band edges in the primitive cell, in our DFT code (144 atoms): 34 s on one H200.", "r²SCAN in our DFT code: both charges' relaxations, the points of both curves, and the searches for lower electronic states (143 atoms): 1,718 s on 32 vCPUs (AMD EPYC 9755).", "r²SCAN relaxation of the perfect supercell, and band edges in the primitive cell, in our DFT code (144 atoms): 17 s on 32 vCPUs (AMD EPYC)."]}